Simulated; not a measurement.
{"material": "Ni(111) on Ta-ended TaN(0001) (tungsten carbide structure)", "family": "metal films on conducting carbides and nitrides", "design": {"metal": "Ni(111)", "substrate": "theta-TaN(0001):Ta"}, "interface": "Ni(111) on Ta-ended TaN(0001) (tungsten carbide structure)", "metal_structure": "fcc", "model": "A clean film on a clean face, at 0 K. It is strained to a common cell with at least six of its atoms to a layer, and never to a smaller one or a multiple of that, even where the two lattices match, so it usually meets the face at many different sites. The work of adhesion is the work to part them, or twice the metal's surface energy if that is less. The contact angle follows from it by the Young–Dupré equation.", "method": "r²SCAN+rVV10 with PAW at 450 eV, in the DFT code. The learned potential PET-MAD searched for the face's reconstruction and the film's placing, and DFT relaxed the lowest that it found, with the ceramic's lower half held and the film's outer layers rigid. There is no dipole correction. Each material's crystal and surface energy, and an insulator's band edges, were calculated once beforehand, and aren't among this design's timed runs.", "check_against_measurements": {"summary": "The work of adhesion was compared with published wetting, mostly read at second hand (Samsonov 1980, Xiao 1996, Nicholas 1998, Frage 2002, and others). Nearly all is of liquid drops, whose works were divided by 0.78, the median ratio of the liquids' measured tensions to the calculated surface energies. Only six pairs on these crystals were scored, too few for a verdict. Changes between Ag, Cu, Co and Ni on TiN were 0.89 J/m² off, against 1.68 for predicting none. The one change of substrate was 2.7 J/m² off, against a single doubtful angle for Co on ZrN, so the least change is supported only for a change of metal. On TiN and TiC, Ag, Cu, Co and Sn came out 0.5 to 1.2 J/m² too high. Pairs that reacted in the laboratory or were disputed were left out, though some are allowed here, such as Co on TiC. The angle was not scored, and the height is unchecked. Those six are all on the rock salt structure. Two that were found later, Cu on Mo₂C and Ag on Ti₂SnC, were missed by 0.1 and 0.2 J/m². The second was calculated to wet fully, so its value is just twice silver's surface energy. The other structures are unchecked, as are films of Sb, Bi and compounds.", "properties": {"work of adhesion": {"bar": "missed, with an error in a change of 1.30 J/m² where at most 0.45 was allowed, on 4 independent changes where 8 were needed", "least_change_taken_as_resolved": "1.5 J/m²"}}}, "warnings": ["This face's ending names its highest atoms, or an ionic crystal's highest cation, which needn't make up its whole outer plane.", "The pair was screened for reactions by a potential with no spin, which can miss this metal's."], "work_of_adhesion_J_per_m2": 4.94, "work_to_part_J_per_m2": 5.78, "work_to_part_before_sides_relax_J_per_m2": 5.97, "work_to_part_by_PET_MAD_J_per_m2": 6.24, "given_back_as_sides_relax_J_per_m2": {"film": 0.17, "ceramic": 0.02}, "contact_angle_degrees": 0, "metal_surface_energy_J_per_m2": 2.47, "ceramic_surface_energy_mean_of_both_faces_J_per_m2": 4.51, "first_layer_above_highest_ceramic_atom_angstrom": 2.15, "first_layer_to_nearest_ceramic_atom": {"Ni–Ta": {"least_angstrom": 2.39, "mean_angstrom": 2.49, "film_atoms": 13, "film_atoms_near_the_least": 13, "near_means_within_angstrom": 0.35}, "Ni–N": {"least_angstrom": 3.58, "mean_angstrom": 3.79, "film_atoms": 13, "film_atoms_near_the_least": 12, "near_means_within_angstrom": 0.35}}, "in_the_top_angstrom_of_a_cell_of_the_bare_face": "1 Ta", "area_angstrom2": 66.9, "film_principal_strains": [-0.0054, -0.0054], "angle_as_laid_between_film_shortest_in_plane_bond_and_face_shortest_repeat_degrees": 13.9, "k_mesh": [4, 4, 1], "crystals": ["TaN is indexed in P-6m2, with a = 2.930 Å, c = 2.880 Å, as DFT relaxed it. It started from the Crystallography Open Database's entry 1538016, which PET-MAD relaxed first."], "structure_relaxed_by_PET_MAD": {"cell_angstrom": [[-4.395, -7.612, 0.0], [8.789, 0.0, 0.0], [0.0, 0.0, 26.103]], "elements": ["Ta", "Ta", "Ta", "Ta", "Ta", "Ta", "Ta", "Ta", "Ta", "N", "N", "N", "N", "N", "N", "N", "N", "N", "Ta", "Ta", "Ta", "Ta", "Ta", "Ta", "Ta", "Ta", "Ta", "N", "N", "N", "N", "N", "N", "N", "N", "N", "Ta", "Ta", "Ta", "Ta", "Ta", "Ta", "Ta", "Ta", "Ta", "N", "N", "N", "N", "N", "N", "N", "N", "N", "Ni", "Ni", "Ni", "Ni", "Ni", "Ni", "Ni", "Ni", "Ni", "Ni", "Ni", "Ni", "Ni", "Ni", "Ni", "Ni", "Ni", "Ni", "Ni", "Ni", "Ni", "Ni", "Ni", "Ni", "Ni", "Ni", "Ni", "Ni", "Ni", "Ni", "Ni", "Ni", "Ni", "Ni", "Ni", "Ni", "Ni", "Ni", "Ni", "Ni", "Ni", "Ni", "Ni", "Ni", "Ni", "Ni", "Ni", "Ni", "Ni", "Ni", "Ni", "Ni"], "positions_angstrom": [[-4.431, -7.624, 12.398], [-1.497, -7.633, 12.397], [1.466, -7.614, 12.384], [-1.443, -2.556, 12.39], [1.457, -2.544, 12.351], [4.388, -2.505, 12.39], [-2.919, -5.063, 12.445], [0.035, -5.098, 12.385], [2.933, -5.038, 12.384], [5.863, -1.695, 10.923], [-0.003, -1.691, 10.908], [2.926, -1.692, 10.906], [4.4, -4.223, 10.932], [-1.463, -4.236, 10.933], [1.464, -4.23, 10.902], [2.929, -6.758, 10.921], [-2.939, -6.764, 10.939], [-0.008, -6.772, 10.922], [-0.001, 0.005, 9.495], [2.927, 0.001, 9.495], [5.859, 0.001, 9.493], [-1.465, -2.538, 9.493], [1.464, -2.536, 9.479], [4.397, -2.538, 9.493], [-2.93, -5.074, 9.501], [-0.003, -5.076, 9.491], [2.931, -5.073, 9.491], [5.86, -1.692, 8.089], [0.0, -1.692, 8.089], [2.93, -1.692, 8.089], [4.395, -4.229, 8.089], [-1.465, -4.229, 8.089], [1.465, -4.229, 8.089], [2.93, -6.766, 8.089], [-2.93, -6.766, 8.089], [0.0, -6.766, 8.089], [0.0, -0.0, 6.539], [2.93, -0.0, 6.539], [5.86, -0.0, 6.539], [-1.465, -2.537, 6.539], [1.465, -2.537, 6.539], [4.395, -2.537, 6.539], [-2.93, -5.075, 6.539], [0.0, -5.075, 6.539], [2.93, -5.075, 6.539], [5.861, -1.691, 5.5], [0.001, -1.691, 5.5], [2.931, -1.691, 5.5], [4.396, -4.228, 5.5], [-1.464, -4.228, 5.5], [1.466, -4.228, 5.5], [2.931, -6.766, 5.5], [-2.929, -6.766, 5.5], [0.001, -6.766, 5.5], [1.062, -6.3, 14.523], [0.35, -8.627, 14.52], [2.752, -8.162, 14.525], [5.29, -7.512, 14.61], [-1.259, -6.77, 14.626], [-0.401, -11.211, 14.53], [1.87, -10.455, 14.56], [4.46, -9.78, 14.461], [-1.897, -9.288, 14.46], [3.47, -5.917, 14.578], [1.351, -12.802, 14.812], [-5.175, -12.03, 14.547], [-2.75, -11.634, 14.445], [-0.281, -5.911, 16.617], [-0.983, -8.275, 16.578], [1.385, -7.705, 16.576], [3.759, -7.168, 16.611], [6.136, -6.551, 16.68], [-1.68, -10.637, 16.553], [0.657, -10.037, 16.596], [3.051, -9.48, 16.568], [-3.342, -8.899, 16.579], [-2.33, -12.982, 16.568], [-0.014, -12.403, 16.66], [2.383, -11.775, 16.657], [-4.029, -11.206, 16.556], [-1.667, -5.56, 18.602], [-2.343, -7.902, 18.602], [0.024, -7.317, 18.602], [2.39, -6.731, 18.602], [4.756, -6.146, 18.602], [-3.019, -10.244, 18.602], [-0.652, -9.659, 18.602], [1.714, -9.073, 18.602], [4.08, -8.488, 18.602], [-3.695, -12.586, 18.602], [-1.328, -12.001, 18.602], [1.038, -11.416, 18.602], [3.404, -10.83, 18.602], [1.038, -6.341, 20.603], [0.362, -8.683, 20.603], [2.728, -8.098, 20.603], [5.094, -7.512, 20.603], [-1.329, -6.926, 20.603], [-0.314, -11.025, 20.603], [2.052, -10.44, 20.603], [4.418, -9.854, 20.603], [-2.005, -9.269, 20.603], [3.404, -5.755, 20.603], [1.376, -12.782, 20.603], [-5.047, -12.196, 20.603], [-2.681, -11.611, 20.603]]}, "structure_relaxed_by_DFT": {"cell_angstrom": [[-4.395, -7.612, 0.0], [8.789, 0.0, 0.0], [0.0, 0.0, 26.103]], "elements": ["Ta", "Ta", "Ta", "Ta", "Ta", "Ta", "Ta", "Ta", "Ta", "N", "N", "N", "N", "N", "N", "N", "N", "N", "Ta", "Ta", "Ta", "Ta", "Ta", "Ta", "Ta", "Ta", "Ta", "N", "N", "N", "N", "N", "N", "N", "N", "N", "Ta", "Ta", "Ta", "Ta", "Ta", "Ta", "Ta", "Ta", "Ta", "N", "N", "N", "N", "N", "N", "N", "N", "N", "Ni", "Ni", "Ni", "Ni", "Ni", "Ni", "Ni", "Ni", "Ni", "Ni", "Ni", "Ni", "Ni", "Ni", "Ni", "Ni", "Ni", "Ni", "Ni", "Ni", "Ni", "Ni", "Ni", "Ni", "Ni", "Ni", "Ni", "Ni", "Ni", "Ni", "Ni", "Ni", "Ni", "Ni", "Ni", "Ni", "Ni", "Ni", "Ni", "Ni", "Ni", "Ni", "Ni", "Ni", "Ni", "Ni", "Ni", "Ni", "Ni", "Ni", "Ni", "Ni"], "positions_angstrom": [[-4.422, -7.63, 12.38], [-1.497, -7.642, 12.382], [1.462, -7.612, 12.364], [-1.437, -2.558, 12.375], [1.458, -2.545, 12.353], [4.386, -2.517, 12.373], [-2.925, -5.07, 12.419], [0.029, -5.087, 12.374], [2.925, -5.039, 12.376], [5.864, -1.694, 10.92], [-0.002, -1.692, 10.906], [2.929, -1.695, 10.906], [4.398, -4.226, 10.928], [-1.463, -4.236, 10.926], [1.462, -4.231, 10.903], [2.926, -6.762, 10.92], [-2.937, -6.766, 10.933], [-0.005, -6.774, 10.921], [-0.001, 0.002, 9.492], [2.927, 0.0, 9.492], [5.859, -0.001, 9.489], [-1.465, -2.54, 9.489], [1.464, -2.538, 9.481], [4.397, -2.539, 9.489], [-2.93, -5.076, 9.502], [-0.003, -5.078, 9.489], [2.931, -5.075, 9.489], [5.86, -1.692, 8.089], [0.0, -1.692, 8.089], [2.93, -1.692, 8.089], [4.395, -4.229, 8.089], [-1.465, -4.229, 8.089], [1.465, -4.229, 8.089], [2.93, -6.766, 8.089], [-2.93, -6.766, 8.089], [0.0, -6.766, 8.089], [0.0, -0.0, 6.539], [2.93, -0.0, 6.539], [5.86, -0.0, 6.539], [-1.465, -2.537, 6.539], [1.465, -2.537, 6.539], [4.395, -2.537, 6.539], [-2.93, -5.075, 6.539], [0.0, -5.075, 6.539], [2.93, -5.075, 6.539], [5.861, -1.691, 5.5], [0.001, -1.691, 5.5], [2.931, -1.691, 5.5], [4.396, -4.228, 5.5], [-1.464, -4.228, 5.5], [1.466, -4.228, 5.5], [2.931, -6.766, 5.5], [-2.929, -6.766, 5.5], [0.001, -6.766, 5.5], [1.048, -6.3, 14.523], [0.365, -8.644, 14.515], [2.756, -8.123, 14.517], [5.263, -7.488, 14.612], [-1.265, -6.796, 14.632], [-0.367, -11.17, 14.554], [1.927, -10.436, 14.579], [4.451, -9.775, 14.488], [-1.907, -9.272, 14.492], [3.458, -5.87, 14.602], [1.366, -12.787, 14.8], [-5.148, -12.054, 14.578], [-2.732, -11.626, 14.469], [-0.283, -5.903, 16.624], [-0.976, -8.266, 16.596], [1.389, -7.699, 16.59], [3.769, -7.16, 16.62], [6.14, -6.536, 16.683], [-1.674, -10.637, 16.574], [0.662, -10.037, 16.607], [3.057, -9.469, 16.586], [-3.33, -8.884, 16.59], [-2.326, -12.978, 16.587], [0.002, -12.404, 16.667], [2.381, -11.774, 16.667], [-4.027, -11.197, 16.578], [-1.662, -5.556, 18.618], [-2.338, -7.898, 18.618], [0.028, -7.313, 18.618], [2.395, -6.727, 18.618], [4.761, -6.142, 18.618], [-3.014, -10.24, 18.618], [-0.648, -9.655, 18.618], [1.718, -9.069, 18.618], [4.085, -8.484, 18.618], [-3.69, -12.582, 18.618], [-1.324, -11.997, 18.618], [1.042, -11.411, 18.618], [3.409, -10.826, 18.618], [1.042, -6.337, 20.619], [0.366, -8.679, 20.619], [2.733, -8.093, 20.619], [5.099, -7.508, 20.619], [-1.324, -6.922, 20.619], [-0.31, -11.021, 20.619], [2.056, -10.436, 20.619], [4.423, -9.85, 20.619], [-2.0, -9.264, 20.619], [3.409, -5.751, 20.619], [1.38, -12.778, 20.619], [-5.043, -12.192, 20.619], [-2.676, -11.607, 20.619]]}, "work_of_adhesion_is_capped": "The calculated work to part is larger than the metal's own work of cohesion, so the work of adhesion is the latter. The work to part is the interface's, and a margin of under about 0.1 J/m² doesn't settle which would break first.", "run_times": ["search of a film's placings with PET-MAD (106 atoms): 43 s on 16 vCPUs (AMD EPYC).", "r²SCAN+rVV10 relaxation of a slab (106 atoms): 328 s on 60 vCPUs (AMD EPYC).", "r²SCAN+rVV10 relaxation of a slab, 4 runs (52 to 54 atoms): 41 to 500 s each on 16 vCPUs (AMD EPYC)."]}